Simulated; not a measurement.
{"formula": "Ta3N5", "space_group": "Cmcm", "property": "orbital make-up of the electronic states", "method": {"name": "r²SCAN, with Löwdin's projections of the states", "program": "our DFT code", "known_error": "In our tests on 61 crystals, our DFT code and VASP agreed within 0.05 eV on a centre and 1 point on a share nine times in ten, but another choice of orbitals often changes a share by 10 to 60% of itself, and typically moves a centre by 0.1 eV, or by 0.3 for an early metal's d and 0.7 for a metal's p."}, "notes": ["Our DFT code projects the states on free atoms' orbitals, made orthogonal by Löwdin's method, and our own script averages over energy, so counts and shares are approximate.", "A shell's centre is the mean energy of the middle 80% of its filled states, over all its element's atoms, and its marks are the means around their 10% and 90% points. Its count includes its share of the bonds, so a formally empty shell has one too.", "What a shell has below the lowest energy that is counted, as in the 2s bands of N, O and F, is left out, so its count can be short.", "Energies are from the valence-band top, and states are counted down to −12 eV. A shell may have gaps between its marks, so its centre is a mean and needn't be a level. Weight in a distant band can pull a mark far out, and the centre too.", "The shares of the highest filled and the lowest empty state are means over any states that are degenerate with them. Those within 0.3 eV can differ, since a flatter band nearby can outweigh that state.", "The rest of the states lies in shells that aren't named, such as most elements' outer s, or in no orbital, as between the atoms. Most metals' empty p shells aren't projected on, so their neighbours' counts and shares take in part of that weight.", "These states are calculated without spin–orbit coupling, which would split Ta 5d.", "The remaining notes are on the crystal's structure and ground state.", "The gap in r²SCAN is typically 20 to 30% too narrow, by our tests."], "structure": {"cell": {"a": 3.873, "b": 10.261, "c": 10.296}, "sites": [["Ta", "4c", 0, 0.1968, 0.25], ["Ta", "8f", 0, 0.1333, 0.56], ["N", "4c", 0, 0.763, 0.25], ["N", "8f", 0, 0.047, 0.1188], ["N", "8f", 0, 0.3079, 0.0741]], "relaxed_in": "r²SCAN", "starting_structure": "a measured one from the Crystallography Open Database"}, "values": {"filled_shells": {"Ta 5d": {"electrons_per_atom": 2.5, "centre_eV": -4.04, "lower_mark_eV": -5.6, "upper_mark_eV": -1.7}, "N 2p": {"electrons_per_atom": 4.2, "centre_eV": -3.05, "lower_mark_eV": -5.4, "upper_mark_eV": -0.8}}, "shares_within_0.3_eV_of_the_valence_band_top_percent": {"N 2p": 91, "Ta 5d": 6, "the rest": 4}, "shares_within_0.3_eV_of_the_conduction_band_bottom_percent": {"Ta 5d": 93, "N 2p": 6, "the rest": 1}, "shares_of_the_highest_filled_state_percent": {"N 2p": 95, "Ta 5d": 2, "the rest": 3}, "shares_of_the_lowest_empty_state_percent": {"Ta 5d": 99, "the rest": 1}}, "ground_state": {"method": "r²SCAN", "program": "our DFT code", "energy_above_hull_meV_per_atom": 0, "magnetic_order": "none"}, "run_times": {"this_property": ["Our DFT code, r²SCAN single point with density of states (16 atoms, 147 k-points, 1,350-point k-mesh for the density of states): 39 s on 16 vCPUs (AMD EPYC)."]}}